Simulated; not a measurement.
{"formula": "BaLaGa4", "space_group": "Immm", "property": "plasma frequency and Fermi velocity", "method": {"name": "r²SCAN", "program": "The DFT code and BoltzTraP2 26.3.1", "known_error": "In our tests on 28 metals, its plasma frequencies missed the measured ones by 13% in the median and were mostly too high, most of all in the magnets Fe and FeSn, at 1.7 and 2.6 times the measured."}, "notes": ["BoltzTraP2 interpolated the bands from 4508 irreducible k-points. The sums over the Fermi surface are at 300 K, without spin–orbit coupling. The plasma frequency is Drude's, unscreened. All electrons are taken to have one mean free path λ, which isn't calculated. Correlations that make electrons heavier are left out."], "values": {"plasma_frequency_eV": 2.48, "rms_fermi_velocity_1e5_m_per_s": 3.55, "resistivity_times_mean_free_path_1e-16_ohm_m2": 31.1, "lowest_plasma_frequency_eV": 1.66, "highest_plasma_frequency_eV": 2.92, "resistivity_times_mean_free_path_along_best_axis_1e-16_ohm_m2": 24.5, "resistivity_times_mean_free_path_along_worst_axis_1e-16_ohm_m2": 52.3}, "structure": {"cell": {"a": 4.317, "b": 7.62, "c": 9.55}, "sites": [["Ba", "2a", 0, 0, 0], ["La", "2c", 0.5, 0.5, 0], ["Ga", "8l", 0, 0.333, 0.2369]], "relaxed_in": "r²SCAN", "starting_structure": "a calculated one from the Alexandria database"}, "ground_state": {"method": "r²SCAN", "program": "dft", "energy_above_hull_meV_per_atom": 47, "magnetic_order": "none"}, "notes_on_the_results": {"notes": ["The plasma frequency is 2.92 eV along a, 2.68 along b and 1.66 along c, with a root mean square of 2.48. On their own k-mesh, these sums have 0.49 states per eV and atom at the Fermi level.", "The resistivity times λ is 24.5 × 10⁻¹⁶ Ω m² along a, 27.3 along b and 52.3 along c, with a harmonic mean of 31.1."]}, "run_times": {"this_property": ["r²SCAN single point with band energies (6 atoms, 288 k-points, bands at 98 k-points): 18 s on 4 vCPUs (Intel Xeon).", "r²SCAN single point with band energies, 9 runs (6 atoms, 288 k-points): from 11 s (bands at 320 k-points) to 54 s (bands at 2,254 k-points) on 16 vCPUs (Intel Xeon), summing to 4.2 min.", "BoltzTraP2, band interpolation and Boltzmann transport, 4 runs (6 atoms, 5 bands): from 3 s (98 irreducible k-points) to 19 s (1,718 irreducible k-points) on 4 vCPUs (AMD EPYC), summing to 31 s.", "BoltzTraP2, band interpolation and Boltzmann transport (6 atoms, 5 bands, 4,508 irreducible k-points): 95 s on 32 vCPUs (AMD EPYC).", "Together these used 2.0 vCPU-hours."]}}